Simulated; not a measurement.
{"formula": "BaAgAlF6", "space_group": "P312", "property": "spin–orbit splittings at the band edges", "method": {"name": "r²SCAN with spin–orbit coupling", "program": "dft", "known_error": "In our tests on 11 semiconductors with no atom heavier than tellurium, r²SCAN's split-off energies were typically 5% under the measured ones (in Carrier and Wei, arXiv:cond-mat/0403409), while its gaps are usually too narrow, and its spin splittings have had only one test against measurement (Sakano et al., arXiv:1205.3005)."}, "notes": ["The bands, and so the gap, were made self-consistent with spin–orbit coupling, with no atom moved.", "The remaining notes are on the crystal's structure and ground state.", "r²SCAN puts Cu's and Ag's filled d levels too high, so such a compound's gap is typically 1 to 2 eV too narrow, and can close."], "structure": {"cell": {"a": 5.731, "c": 5.139}, "sites": [["Ag", "1a", 0, 0, 0], ["Ba", "1d", "1/3", "2/3", 0.5], ["Al", "1e", "2/3", "1/3", 0], ["F", "6l", 0.4097, 0.0717, 0.7964]], "relaxed_in": "r²SCAN", "starting_structure": "a calculated one from the Alexandria database"}, "values": {"r²SCAN_gap_without_the_coupling_eV": 3.55, "r²SCAN_gap_with_the_coupling_eV": 3.44, "valence_top_at": "A", "conduction_bottom_at": "Γ", "valence_spin_splitting_meV": 0, "valence_spin_splitting_coefficient_α_eV_Å": "under 0.05", "conduction_spin_splitting_meV": 0, "conduction_spin_splitting_coefficient_α_eV_Å": "under 0.05"}, "ground_state": {"method": "r²SCAN", "program": "dft", "energy_above_hull_meV_per_atom": 62, "magnetic_order": "none"}, "notes_on_the_results": {"notes": ["Without the coupling, neither edge is a threefold level that lies clear of the other bands, so no split-off energy is given.", "Spins at the valence edge: the band's two branches lie within 1 meV of each other. Near A they have no splitting that is linear in k, or one with a coefficient under 0.05 eV Å. The fit gives about 0.011, which is too small to be resolved here.", "Spins at the conduction edge: the band's two branches lie within 1 meV of each other. Near Γ they have no splitting that is linear in k, or one with a coefficient under 0.05 eV Å."]}, "run_times": {"this_property": ["r²SCAN+SOC single point with band energies (9 atoms, 80 k-points, with a search for the band edges over many further k-points): 17 s on 16 vCPUs (AMD EPYC)."]}}